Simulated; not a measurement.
{"material": "ZnS₀.₅₆₂₅Se₀.₁₂₅Te₀.₃₁₂₅/AlAs₀.₉₃₇₅P₀.₀₆₂₅ on GaAs(110)", "family": "junctions between semiconductors of different families", "design": {"substrate": "GaAs", "face": "110", "first": "ZnS0.5625Se0.125Te0.3125", "second": "AlAs0.9375P0.0625"}, "junction": "ZnS₀.₅₆₂₅Se₀.₁₂₅Te₀.₃₁₂₅/AlAs₀.₉₃₇₅P₀.₀₆₂₅ on GaAs(110)", "substrate": "GaAs", "face": "110", "method": "VASP. Each layer is strained to the substrate's lattice and relaxed in r²SCAN+rVV10. Its band edges are HSE06's, plus the shift that spin–orbit coupling gives the valence edge in r²SCAN. A superlattice of the two, relaxed in r²SCAN, lines them up. An alloy's conduction edge is the centre of its lowest unfolded valley. Its valence edge comes from the centre of its cell's three top levels, split again by the standard three-band formula, with its parents' calculated splitting under this strain and the cell's own strength of spin–orbit coupling.", "check_against_measurements": {"summary": "Against 14 measured junctions between families, the barrier for holes missed by 0.38 eV on average and by up to 0.75. Ten have germanium or its tin alloy as one side, six of them from one laboratory, and all ten steps came out too large in size. Only two join a III–V to a II–VI, and both came out about 0.2 eV too small. The other two, with silicon and copper chloride, came out 0.6 eV too small, and silicon-rich layers were left out of these rules after that was seen. Ten were measured on (001), where the offset depends on the interface's make-up, and all were calculated on (110). Barriers for electrons missed by 0.34 on average, their changes were no better than predicting none, and the gaps weren't scored.", "properties": {"barrier for holes": {"bar": "missed, with values 0.38 eV off on average against a bar of 0.34, though its error in a change is 0.17 where predicting no change has 0.49", "least_change_taken_as_resolved": "0.65 eV"}}, "failed": {"barrier for electrons": "an error in a change of 0.34 eV, against a bar of 0.17 and 0.33 for predicting no change"}}, "limits": "The atoms are at rest and the interfaces abrupt. Each layer is taken as coherent and uniform, whether or not it could be grown so. This method's gaps are mostly too small, by up to about 0.3 eV in cubic III–V compounds, 0.5 in cubic II–VI ones and 0.9 in ZnO, so it can close a narrow gap that is really open. Real interfaces between families mix and dope each other, which is left out. Against the centre of the top levels in cells of 256 atoms, in r²SCAN without spin–orbit coupling, an alloy's valence edge was mostly within 0.04 eV, but up to 0.12 too low in alloys of very unlike anions, whose highest, partly localised level lay up to 0.18 above it. The small cell also mixes the valleys, so the conduction edge can lie 0.3 eV above the cell's lowest level, and is then uncertain by about 0.1.", "definition": "A barrier is the step in energy that a carrier meets in passing from the first layer into the second, as the mean of the superlattice's two interfaces. For electrons it is the second layer's conduction edge less the first's, and for holes the first layer's valence edge less the second's.", "barriers_eV": {"HSE06": {"electrons": 0.078, "holes": -0.187}, "HSE06 with spin–orbit coupling": {"electrons": 0.078, "holes": -0.135}}, "alignment_as_calculated": "of type II, with electrons in the first layer and holes in the second, whose edges lie 1.91 eV apart, though its smaller barrier is near enough to zero for the method's error to change the type", "first_layer": {"material": "ZnS0.5625Se0.125Te0.3125", "cell": "one special quasirandom structure of 32 atoms", "unstrained_a_by_Vegards_law_A": 5.629, "mean_strain_in_plane_percent": 0.39, "strain_along_growth_axis_percent": -0.15, "mean_tensile_stress_in_plane_GPa": 0.6, "mean_bond_lengths_A": {"Zn–S": 2.362, "Zn–Se": 2.471, "Zn–Te": 2.592}, "band_gap_eV": {"HSE06": 2.187, "HSE06 with spin–orbit coupling": 2.043}, "HSE06_valleys_above_conduction_edge_eV": {"Γ": [0.0], "L": [1.06, 1.06, 1.1, 1.09], "X": [1.16, 1.17, 1.14], "Δ": [1.27, 1.27, 1.24]}, "splitting_of_top_two_valence_bands_from_its_parents_under_this_strain_eV": 0.027, "small_cells_own_highest_level_above_the_valence_edge_eV": 0.146, "structure_before_relaxing": {"cell_A": [[7.992, 0.0, 0.0], [0.0, 11.302, 0.0], [0.0, 0.0, 7.942]], "symbols": ["Zn", "S", "Zn", "S", "Zn", "S", "Zn", "S", "Zn", "S", "Zn", "S", "Zn", "Te", "Zn", "Te", "Zn", "S", "Zn", "S", "Zn", "Se", "Zn", "Te", "Zn", "Te", "Zn", "S", "Zn", "Te", "Zn", "Se"], "positions_A": [[0.0, 0.0, 0.993], [0.0, 1.413, 2.978], [1.998, 2.826, 2.978], [1.998, 4.238, 0.993], [0.0, 0.0, 4.964], [0.0, 1.413, 6.949], [1.998, 2.826, 6.949], [1.998, 4.238, 4.964], [0.0, 5.651, 0.993], [0.0, 7.064, 2.978], [1.998, 8.476, 2.978], [1.998, 9.889, 0.993], [0.0, 5.651, 4.964], [0.0, 7.064, 6.949], [1.998, 8.476, 6.949], [1.998, 9.889, 4.964], [3.996, 0.0, 0.993], [3.996, 1.413, 2.978], [5.994, 2.826, 2.978], [5.994, 4.238, 0.993], [3.996, 0.0, 4.964], [3.996, 1.413, 6.949], [5.994, 2.826, 6.949], [5.994, 4.238, 4.964], [3.996, 5.651, 0.993], [3.996, 7.064, 2.978], [5.994, 8.476, 2.978], [5.994, 9.889, 0.993], [3.996, 5.651, 4.964], [3.996, 7.064, 6.949], [5.994, 8.476, 6.949], [5.994, 9.889, 4.964]]}, "structure_after_relaxing": {"cell_A": [[7.992, 0.0, 0.0], [0.0, 11.302, 0.0], [0.0, 0.0, 7.948]], "symbols": ["Zn", "S", "Zn", "S", "Zn", "S", "Zn", "S", "Zn", "S", "Zn", "S", "Zn", "Te", "Zn", "Te", "Zn", "S", "Zn", "S", "Zn", "Se", "Zn", "Te", "Zn", "Te", "Zn", "S", "Zn", "Te", "Zn", "Se"], "positions_A": [[0.017, 0.05, 1.004], [0.01, 1.434, 2.919], [1.984, 2.761, 2.955], [1.968, 4.122, 1.021], [-0.073, 0.268, 4.967], [0.016, 1.425, 7.022], [1.915, 2.831, 6.972], [1.926, 4.1, 4.932], [0.002, 5.48, 1.12], [0.004, 7.043, 2.903], [1.847, 8.482, 2.812], [1.967, 10.028, 1.059], [0.139, 5.658, 4.796], [0.013, 7.05, 6.994], [2.007, 8.659, 7.156], [1.971, 9.992, 4.939], [3.986, -0.03, 1.072], [3.98, 1.442, 2.909], [5.994, 2.652, 2.831], [6.043, 4.121, 1.034], [4.079, 0.181, 4.878], [3.985, 1.43, 7.011], [6.077, 2.73, 7.123], [6.012, 4.139, 4.947], [4.017, 5.319, 1.0], [3.994, 7.043, 2.929], [6.144, 8.542, 2.913], [6.031, 10.011, 1.036], [3.794, 5.484, 4.97], [4.005, 7.049, 7.012], [6.013, 8.713, 7.016], [6.033, 10.017, 4.924]]}}, "second_layer": {"material": "AlAs0.9375P0.0625", "cell": "one special quasirandom structure of 32 atoms", "unstrained_a_by_Vegards_law_A": 5.653, "mean_strain_in_plane_percent": -0.04, "strain_along_growth_axis_percent": 0.01, "mean_tensile_stress_in_plane_GPa": -0.1, "mean_bond_lengths_A": {"Al–As": 2.451, "Al–P": 2.391}, "band_gap_eV": {"HSE06": 2.078, "HSE06 with spin–orbit coupling": 1.986}, "HSE06_valleys_above_conduction_edge_eV": {"X": [0.0, 0.0, 0.0], "Δ": [0.15, 0.15, 0.15], "L": [0.85, 0.85, 0.85, 0.85], "Γ": [0.89]}, "splitting_of_top_two_valence_bands_from_its_parents_under_this_strain_eV": 0.003, "small_cells_own_highest_level_above_the_valence_edge_eV": -0.0, "structure_before_relaxing": {"cell_A": [[7.992, 0.0, 0.0], [0.0, 11.302, 0.0], [0.0, 0.0, 7.996]], "symbols": ["Al", "As", "Al", "As", "Al", "As", "Al", "As", "Al", "As", "Al", "As", "Al", "As", "Al", "As", "Al", "As", "Al", "As", "Al", "As", "Al", "As", "Al", "As", "Al", "As", "Al", "As", "Al", "P"], "positions_A": [[0.0, 0.0, 1.0], [0.0, 1.413, 2.999], [1.998, 2.826, 2.999], [1.998, 4.238, 1.0], [0.0, 0.0, 4.998], [0.0, 1.413, 6.997], [1.998, 2.826, 6.997], [1.998, 4.238, 4.998], [0.0, 5.651, 1.0], [0.0, 7.064, 2.999], [1.998, 8.476, 2.999], [1.998, 9.889, 1.0], [0.0, 5.651, 4.998], [0.0, 7.064, 6.997], [1.998, 8.476, 6.997], [1.998, 9.889, 4.998], [3.996, 0.0, 1.0], [3.996, 1.413, 2.999], [5.994, 2.826, 2.999], [5.994, 4.238, 1.0], [3.996, 0.0, 4.998], [3.996, 1.413, 6.997], [5.994, 2.826, 6.997], [5.994, 4.238, 4.998], [3.996, 5.651, 1.0], [3.996, 7.064, 2.999], [5.994, 8.476, 2.999], [5.994, 9.889, 1.0], [3.996, 5.651, 4.998], [3.996, 7.064, 6.997], [5.994, 8.476, 6.997], [5.994, 9.889, 4.998]]}, "structure_after_relaxing": {"cell_A": [[7.992, 0.0, 0.0], [0.0, 11.302, 0.0], [0.0, 0.0, 7.995]], "symbols": ["Al", "As", "Al", "As", "Al", "As", "Al", "As", "Al", "As", "Al", "As", "Al", "As", "Al", "As", "Al", "As", "Al", "As", "Al", "As", "Al", "As", "Al", "As", "Al", "As", "Al", "As", "Al", "P"], "positions_A": [[-0.003, -0.0, 0.999], [-0.007, 1.399, 3.007], [1.998, 2.814, 3.005], [1.998, 4.238, 0.999], [-0.043, -0.037, 4.997], [-0.007, 1.399, 6.987], [1.998, 2.814, 6.989], [1.998, 4.238, 4.997], [-0.006, 5.663, 0.999], [-0.009, 7.077, 3.005], [1.998, 8.477, 3.001], [1.998, 9.889, 0.999], [0.0, 5.653, 4.997], [-0.009, 7.077, 6.989], [1.998, 8.477, 6.993], [1.998, 9.892, 4.997], [3.999, -0.0, 0.999], [4.003, 1.399, 3.007], [5.994, 2.823, 2.998], [5.994, 4.239, 0.999], [4.039, -0.037, 4.997], [4.003, 1.399, 6.987], [5.994, 2.823, 6.996], [5.994, 4.238, 4.997], [4.002, 5.663, 0.999], [4.005, 7.077, 3.005], [5.994, 8.513, 3.041], [5.994, 9.886, 0.999], [3.996, 5.653, 4.997], [4.005, 7.077, 6.989], [5.994, 8.513, 6.953], [5.994, 9.889, 4.997]]}}, "superlattice_before_relaxing": {"cell_A": [[7.992, 0.0, 0.0], [0.0, 11.302, 0.0], [0.0, 0.0, 31.887]], "symbols": ["Zn", "S", "Zn", "S", "Zn", "S", "Zn", "S", "Zn", "S", "Zn", "S", "Zn", "Te", "Zn", "Te", "Zn", "S", "Zn", "S", "Zn", "Se", "Zn", "Te", "Zn", "Te", "Zn", "S", "Zn", "Te", "Zn", "Se", "Zn", "S", "Zn", "S", "Zn", "S", "Zn", "S", "Zn", "S", "Zn", "S", "Zn", "Te", "Zn", "Te", "Zn", "S", "Zn", "S", "Zn", "Se", "Zn", "Te", "Zn", "Te", "Zn", "S", "Zn", "Te", "Zn", "Se", "Al", "As", "Al", "As", "Al", "As", "Al", "As", "Al", "As", "Al", "As", "Al", "As", "Al", "As", "Al", "As", "Al", "As", "Al", "As", "Al", "As", "Al", "As", "Al", "As", "Al", "As", "Al", "P", "Al", "As", "Al", "As", "Al", "As", "Al", "As", "Al", "As", "Al", "As", "Al", "As", "Al", "As", "Al", "As", "Al", "As", "Al", "As", "Al", "As", "Al", "As", "Al", "As", "Al", "As", "Al", "P"], "positions_A": [[0.017, 0.05, 1.004], [0.01, 1.434, 2.919], [1.984, 2.761, 2.955], [1.968, 4.122, 1.021], [7.919, 0.268, 4.967], [0.016, 1.425, 7.022], [1.915, 2.831, 6.972], [1.926, 4.1, 4.932], [0.002, 5.48, 1.12], [0.004, 7.043, 2.903], [1.847, 8.482, 2.812], [1.967, 10.028, 1.059], [0.139, 5.658, 4.796], [0.013, 7.05, 6.994], [2.007, 8.659, 7.156], [1.971, 9.992, 4.939], [3.986, 11.272, 1.072], [3.98, 1.442, 2.909], [5.994, 2.652, 2.831], [6.043, 4.121, 1.034], [4.079, 0.181, 4.878], [3.985, 1.43, 7.011], [6.077, 2.73, 7.123], [6.012, 4.139, 4.947], [4.017, 5.319, 1.0], [3.994, 7.043, 2.929], [6.144, 8.542, 2.913], [6.031, 10.011, 1.036], [3.794, 5.484, 4.97], [4.005, 7.049, 7.012], [6.013, 8.713, 7.016], [6.033, 10.017, 4.924], [0.017, 0.05, 8.952], [0.01, 1.434, 10.868], [1.984, 2.761, 10.903], [1.968, 4.122, 8.97], [7.919, 0.268, 12.916], [0.016, 1.425, 14.971], [1.915, 2.831, 14.92], [1.926, 4.1, 12.88], [0.002, 5.48, 9.069], [0.004, 7.043, 10.851], [1.847, 8.482, 10.76], [1.967, 10.028, 9.008], [0.139, 5.658, 12.745], [0.013, 7.05, 14.942], [2.007, 8.659, 15.105], [1.971, 9.992, 12.887], [3.986, 11.272, 9.02], [3.98, 1.442, 10.857], [5.994, 2.652, 10.779], [6.043, 4.121, 8.982], [4.079, 0.181, 12.826], [3.985, 1.43, 14.96], [6.077, 2.73, 15.071], [6.012, 4.139, 12.895], [4.017, 5.319, 8.948], [3.994, 7.043, 10.877], [6.144, 8.542, 10.862], [6.031, 10.011, 8.984], [3.794, 5.484, 12.918], [4.005, 7.049, 14.961], [6.013, 8.713, 14.965], [6.033, 10.017, 12.873], [7.989, 11.302, 16.896], [7.985, 1.399, 18.904], [1.998, 2.814, 18.901], [1.998, 4.238, 16.896], [7.949, 11.265, 20.894], [7.985, 1.399, 22.884], [1.998, 2.814, 22.886], [1.998, 4.238, 20.894], [7.985, 5.663, 16.896], [7.983, 7.077, 18.902], [1.998, 8.477, 18.898], [1.998, 9.889, 16.896], [0.0, 5.653, 20.894], [7.983, 7.077, 22.886], [1.998, 8.477, 22.89], [1.998, 9.892, 20.894], [3.999, 11.302, 16.896], [4.003, 1.399, 18.904], [5.994, 2.823, 18.895], [5.994, 4.239, 16.896], [4.039, 11.265, 20.894], [4.003, 1.399, 22.884], [5.994, 2.823, 22.893], [5.994, 4.238, 20.894], [4.002, 5.663, 16.896], [4.005, 7.077, 18.902], [5.994, 8.513, 18.938], [5.994, 9.886, 16.896], [3.996, 5.653, 20.894], [4.005, 7.077, 22.886], [5.994, 8.513, 22.85], [5.994, 9.889, 20.894], [7.989, 11.302, 24.891], [7.985, 1.399, 26.899], [1.998, 2.814, 26.896], [1.998, 4.238, 24.891], [7.949, 11.265, 28.889], [7.985, 1.399, 30.879], [1.998, 2.814, 30.881], [1.998, 4.238, 28.889], [7.985, 5.663, 24.891], [7.983, 7.077, 26.897], [1.998, 8.477, 26.893], [1.998, 9.889, 24.891], [0.0, 5.653, 28.889], [7.983, 7.077, 30.881], [1.998, 8.477, 30.885], [1.998, 9.892, 28.889], [3.999, 11.302, 24.891], [4.003, 1.399, 26.899], [5.994, 2.823, 26.89], [5.994, 4.239, 24.891], [4.039, 11.265, 28.889], [4.003, 1.399, 30.879], [5.994, 2.823, 30.888], [5.994, 4.238, 28.889], [4.002, 5.663, 24.891], [4.005, 7.077, 26.897], [5.994, 8.513, 26.933], [5.994, 9.886, 24.891], [3.996, 5.653, 28.889], [4.005, 7.077, 30.881], [5.994, 8.513, 30.845], [5.994, 9.889, 28.889]]}, "superlattice_after_relaxing": {"cell_A": [[7.992, 0.0, 0.0], [0.0, 11.302, 0.0], [0.0, 0.0, 31.887]], "symbols": ["Zn", "S", "Zn", "S", "Zn", "S", "Zn", "S", "Zn", "S", "Zn", "S", "Zn", "Te", "Zn", "Te", "Zn", "S", "Zn", "S", "Zn", "Se", "Zn", "Te", "Zn", "Te", "Zn", "S", "Zn", "Te", "Zn", "Se", "Zn", "S", "Zn", "S", "Zn", "S", "Zn", "S", "Zn", "S", "Zn", "S", "Zn", "Te", "Zn", "Te", "Zn", "S", "Zn", "S", "Zn", "Se", "Zn", "Te", "Zn", "Te", "Zn", "S", "Zn", "Te", "Zn", "Se", "Al", "As", "Al", "As", "Al", "As", "Al", "As", "Al", "As", "Al", "As", "Al", "As", "Al", "As", "Al", "As", "Al", "As", "Al", "As", "Al", "As", "Al", "As", "Al", "As", "Al", "As", "Al", "P", "Al", "As", "Al", "As", "Al", "As", "Al", "As", "Al", "As", "Al", "As", "Al", "As", "Al", "As", "Al", "As", "Al", "As", "Al", "As", "Al", "As", "Al", "As", "Al", "As", "Al", "As", "Al", "P"], "positions_A": [[0.007, -0.046, 0.945], [0.005, 1.352, 2.869], [1.984, 2.688, 2.89], [1.977, 4.136, 0.974], [7.917, 0.202, 4.924], [0.016, 1.352, 6.98], [1.918, 2.755, 6.923], [1.932, 4.015, 4.874], [-0.003, 5.578, 0.912], [0.004, 6.957, 2.854], [1.846, 8.389, 2.748], [1.974, 9.863, 0.925], [0.142, 5.568, 4.736], [0.01, 6.971, 6.929], [2.01, 8.58, 7.073], [1.969, 9.924, 4.854], [3.986, 11.225, 0.959], [3.979, 1.359, 2.845], [5.99, 2.591, 2.709], [6.021, 4.137, 0.91], [4.08, 0.113, 4.819], [3.983, 1.355, 6.956], [6.075, 2.659, 7.049], [6.018, 4.045, 4.853], [4.01, 5.448, 0.761], [3.989, 6.951, 2.871], [6.139, 8.433, 2.889], [6.016, 9.856, 0.98], [3.804, 5.395, 4.909], [4.006, 6.963, 6.956], [6.01, 8.636, 6.953], [6.033, 9.946, 4.865], [0.014, -0.029, 8.908], [0.008, 1.357, 10.821], [1.982, 2.68, 10.837], [1.966, 4.05, 8.913], [7.919, 0.191, 12.879], [0.011, 1.389, 14.955], [1.921, 2.86, 14.923], [1.929, 4.014, 12.808], [-0.001, 5.408, 9.01], [0.003, 6.968, 10.797], [1.847, 8.412, 10.698], [1.966, 9.943, 8.932], [0.141, 5.558, 12.68], [0.013, 7.016, 14.846], [2.007, 8.638, 15.071], [1.969, 9.927, 12.823], [3.98, 11.198, 8.962], [3.979, 1.365, 10.801], [5.993, 2.58, 10.721], [6.039, 4.045, 8.917], [4.079, 0.101, 12.772], [3.986, 1.408, 14.897], [6.071, 2.758, 15.119], [6.024, 4.04, 12.85], [4.015, 5.256, 8.914], [3.992, 6.96, 10.866], [6.14, 8.469, 10.79], [6.025, 9.934, 8.916], [3.805, 5.375, 12.91], [4.004, 7.016, 14.916], [6.011, 8.693, 14.898], [6.034, 9.953, 12.785], [7.992, 11.408, 16.915], [7.983, 1.467, 18.954], [1.996, 2.866, 18.972], [1.992, 4.223, 16.939], [7.951, 11.322, 20.938], [7.986, 1.471, 22.923], [1.998, 2.889, 22.943], [1.999, 4.32, 20.949], [7.99, 5.608, 17.073], [7.984, 7.164, 18.956], [1.996, 8.573, 18.957], [1.991, 10.028, 16.997], [0.002, 5.74, 20.959], [7.985, 7.151, 22.955], [1.998, 8.55, 22.968], [2.0, 9.954, 20.972], [3.999, 11.376, 16.958], [4.008, 1.472, 18.967], [5.999, 2.882, 19.022], [6.001, 4.229, 17.016], [4.039, 11.326, 20.948], [4.003, 1.472, 22.933], [5.996, 2.895, 22.965], [5.994, 4.328, 20.987], [4.0, 5.595, 17.101], [4.006, 7.165, 18.968], [5.998, 8.614, 18.96], [6.003, 10.006, 16.92], [3.996, 5.742, 20.964], [4.005, 7.154, 22.952], [5.996, 8.586, 22.915], [5.994, 9.95, 20.948], [7.99, 11.381, 24.938], [7.986, 1.471, 26.948], [1.998, 2.888, 26.975], [1.998, 4.303, 24.958], [7.951, 11.334, 28.935], [7.985, 1.434, 30.928], [1.991, 2.827, 30.936], [2.001, 4.312, 28.979], [7.987, 5.729, 24.951], [7.984, 7.147, 26.948], [1.998, 8.549, 26.953], [1.997, 9.97, 24.96], [0.0, 5.736, 28.945], [7.983, 7.128, 30.949], [1.998, 8.511, 30.923], [2.002, 9.96, 28.954], [3.999, 11.379, 24.946], [4.003, 1.473, 26.954], [5.996, 2.894, 26.959], [5.996, 4.306, 24.962], [4.039, 11.344, 28.946], [4.004, 1.435, 30.953], [6.002, 2.836, 30.898], [5.992, 4.316, 28.952], [4.003, 5.725, 24.937], [4.005, 7.152, 26.919], [5.995, 8.585, 27.0], [5.996, 9.964, 24.956], [3.997, 5.745, 28.907], [4.008, 7.125, 30.903], [5.998, 8.556, 30.915], [5.993, 9.956, 28.971]]}, "run_times": ["r²SCAN+rVV10 relaxation of a strained layer in VASP, 2 runs (32 atoms): 676 to 1,717 s each on 16 vCPUs (AMD EPYC).", "r²SCAN and HSE06 levels of a strained layer in VASP, 2 runs (32 atoms): 431 to 1,930 s each on 16 vCPUs (AMD EPYC).", "r²SCAN levels of a strained layer, without and with spin–orbit coupling, in VASP, 2 runs (32 atoms): 351 to 806 s each on 16 vCPUs (AMD EPYC).", "r²SCAN relaxation of the superlattice in VASP (128 atoms): 1,566 s on 60 vCPUs (Intel Xeon)."]}